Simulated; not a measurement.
{"formula": "SrGa4Al3", "space_group": "P4/mmm", "property": "Bader charges", "method": {"name": "r²SCAN, with Bader's analysis of the density", "program": "our DFT code", "known_error": "In our tests on over 100 crystals, our DFT code's and VASP's mean charges of an element differed by 0.01 e in the median, and by about 0.3 e at most, in perchlorates, where our DFT code's match a calculation with all the electrons."}, "notes": ["Sites are numbered by element in the order of the structure's list, and are given only where an element's atoms differ by 0.05 e or more.", "A Bader charge is not an oxidation state: in a salt it's usually smaller, and in an alloy it also counts how the atoms share the space.", "Our own script averages the atoms' charges, and gives any maximum of the density on a bond between two like atoms of a non-metal or metalloid to those atoms.", "Electrons between the atoms, as in an electride, count as an atom's unless the density has a maximum there."], "structure": {"cell": {"a": 4.678, "c": 7.622}, "sites": [["Sr", "1a", 0, 0, 0], ["Ga", "4i", 0, 0.5, 0.3281], ["Al", "1b", 0, 0, 0.5], ["Al", "2h", 0.5, 0.5, 0.1703]], "relaxed_in": "r²SCAN", "starting_structure": "a calculated one from the Alexandria database"}, "values": {"mean_charges_e": {"Sr": 1.39, "Ga": -0.89, "Al": 0.72}, "charges_of_unlike_sites_e": {"Al1": 0.94, "Al2": 0.62}, "mean_basin_volumes_Å3": {"Sr": 19.8, "Ga": 24.9, "Al": 15.7}}, "ground_state": {"method": "r²SCAN", "program": "our DFT code", "energy_above_hull_meV_per_atom": 87, "magnetic_order": "none"}, "run_times": {"this_property": ["Our DFT code, r²SCAN single point with Bader charges (8 atoms, 512 k-points): 17 s on 4 vCPUs (AMD EPYC)."]}}